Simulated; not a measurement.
{"formula": "RbLiTeS3", "space_group": "Cmcm", "property": "effective masses", "method": {"name": "r²SCAN+rVV10 without spin–orbit coupling or phonons, as the bare bands' conductivity masses, averaged over each edge's carriers at 300 K", "program": "The DFT code and BoltzTraP2 26.3.1"}, "notes": ["A carrier's mass is the harmonic mean over directions.", "The distance to the next band is the least at one k-point, among the states within 0.1 eV of the edge.", "Spin–orbit coupling on its heavy atoms can change the masses markedly.", "Values are capped at 50 mₑ. A heavier mass is only rough, and the interpolation's noise can make it far too light.", "Coordinates of k are in the reciprocal axes of the conventional cell."], "caution": "Some of these results are doubtful; see the notes after them.", "structure": {"cell": {"a": 3.93, "b": 14.301, "c": 10.282}, "sites": [["Rb", "4c", 0, 0.2614, 0.25], ["Li", "4c", 0, 0.5417, 0.25], ["Te", "4a", 0, 0, 0], ["S", "4c", 0, 0.9475, 0.25], ["S", "8f", 0, 0.3762, 0.5465]], "relaxed_in": "r²SCAN+rVV10", "starting_structure": "a calculated one from the Alexandria database"}, "values": {"electron_mass_mₑ": 0.15, "electron_masses_by_direction_mₑ": {"along c": 0.052, "along a": 1.5, "along b": "over 50"}, "electron_density_of_states_mass_mₑ": 1.3, "effective_density_of_conduction_states_at_300_K_per_cm3": 3.8e+19, "conduction_bottom_at": "near k = (0.48, 0, 0)", "distance_to_the_next_conduction_band_eV": 2.33, "hole_mass_mₑ": 0.24, "hole_masses_by_direction_mₑ": {"along c": 0.11, "along a": 0.4, "along b": 1.1}, "hole_density_of_states_mass_mₑ": 0.53, "effective_density_of_valence_states_at_300_K_per_cm3": 9.6e+18, "valence_top_at": "near k = (0.24, 0, 0)", "distance_to_the_next_valence_band_eV": 0.58}, "ground_state": {"method": "r²SCAN+rVV10", "program": "dft", "energy_above_hull_meV_per_atom": 55, "magnetic_order": "none"}, "notes_on_the_results": {"notes": ["Electrons, whose edge lies at a point near k = (0.48, 0, 0): 0.052 mₑ along c, 1.49 along a and 100 along b, with a harmonic mean of 0.15. Their density-of-states mass, with all bands and valleys, is 1.32 mₑ. At the edge's own wavevector, the next band lies 2.70 eV higher. Among the states within 0.1 eV of the edge, that vertical distance falls to about 2.33 eV.", "The gap of these bands, 0.13 eV, is well under HSE06's with spin–orbit coupling, 0.27, so a light band's mass is probably too light.", "The remaining notes are on the crystal's structure and ground state.", "In r²SCAN+rVV10, a gap as narrow as this crystal's is often half the real one, or less."], "on_the_method": {"known_error": "These bands' gap is far from HSE06's, which our tests don't cover, and a light band's mass can then be off by a factor of two or more."}}, "run_times": {"this_property": ["r²SCAN+rVV10 single point with band energies, 6 runs (12 atoms, 96 k-points): from 9 s (bands at 48 k-points) to 42 s (bands at 320 k-points) on 16 vCPUs, summing to 99 s.", "BoltzTraP2, band interpolation and Boltzmann transport (12 atoms, 3 bands, 675 irreducible k-points): 13 s on 4 vCPUs (AMD EPYC).", "Together these used 27 vCPU-minutes."]}}